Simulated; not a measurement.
{"formula": "MnIF", "space_group": "P2_1/c", "property": "refractive index and optical absorption", "method": {"name": "r²SCAN+U+rVV10 by independent particles, moved to HSE06's gap, without excitons, local fields, phonons or spin–orbit coupling", "program": "dft", "known_error": "We have no test on magnets, and in our tests on 54 other crystals with direct gaps over 1.2 eV, it missed the refractive index measured below the gap by 3% on average."}, "notes": ["In a magnet one shift for all transitions is crude, and those within an ion's own shell, which colour many such crystals, are missing. Local fields would lower the index and the absorption most for light polarised perpendicular to its layers. In our tests on four layered semiconductors, that index less the one within the layers was 0.2 to 0.6 too high, so a large birefringence may be half the real one, and a small one many times too small or of the wrong sign. If p, d or f levels of I form a band edge, spin–orbit coupling mixes them, which can brighten a weak or forbidden transition, though not one that parity forbids.", "Spin–orbit coupling, which is left out, narrows the band gap by an estimated 0.11 eV, and may move the onsets by as much.", "The onsets share the error of HSE06's gap. We have no test on such salts of divalent manganese, and in our tests on ten ionic halides without moments, to which it gave 4 to 6 eV, HSE06 was 1.1 to 2.6 eV narrower than the measured band gap.", "The remaining notes are on the crystal's structure and ground state.", "In our tests on five chlorides and bromides, the gap in r²SCAN with a U was up to 1.5 eV too narrow. We have tested no fluoride, whose gap may be several eV too narrow.", "With spin–orbit coupling a gap in r²SCAN+U+rVV10 is usually too narrow, so it needn't be nearer the real one than the gap without.", "r²SCAN+U+rVV10 can choose the wrong magnetic order, or give one to a crystal that really has none."], "caution": "The crystal's structure or ground state is in some doubt; see the notes after the results.", "values": {"refractive_index_at_long_wavelengths": 1.94, "electronic_permittivity": 3.78, "refractive_index_at_589_nm": 2.0, "refractive_index_at_589_nm_by_polarisation": {"along b": 1.97, "at 18° from c": 2.0, "at 38° from a": 2.01}, "birefringence_at_long_wavelengths": 0.034, "birefringence_at_589_nm": 0.038, "abbe_number": 25, "onset_of_direct_absorption_at_1_per_μm_eV": 4.44, "onset_above_band_gap_eV": 0.09, "onset_of_direct_absorption_at_10_per_μm_eV": 5.08, "direct_absorption_at_589_nm_per_μm": 0, "efficiency_of_an_ideal_solar_cell_0.5_μm_thick_by_direct_absorption_percent": 0.0}, "structure": {"cell": {"a": 6.755, "b": 7.125, "c": 6.333, "beta": 110.11}, "sites": [["Mn", "4e", 0.02, 0.1347, 0.228], ["I", "4e", 0.3095, 0.0752, 0.6817], ["F", "4e", 0.097, 0.6366, 0.6301]], "relaxed_in": "r²SCAN+U+rVV10 (U = 1.7 eV on Mn)", "starting_structure": "a calculated one from the Alexandria database"}, "ground_state": {"method": "r²SCAN+U+rVV10", "program": "dft", "energy_above_hull_meV_per_atom": 53, "magnetic_order": "antiferromagnetic"}, "notes_on_the_results": {"notes": ["Every transition is moved up by 0.63 eV, which makes the least direct gap 4.38 eV, as in HSE06. The band gap in HSE06 is 4.35 eV, and without phonons nothing is absorbed between the two.", "The transition across r²SCAN+U+rVV10's least direct gap is forbidden or nearly so: its Kane energy 2|p|²/m is under 0.01 eV. The first transition at that point whose mean Kane energy is 1 eV or more lies 1.49 eV higher.", "The polarisations' onsets lie close together: their spread, from where one reaches 1 per μm to where all do, is 0.05 eV.", "Up to 11 eV, the mean ε₂, smoothed by 0.1 eV, has a peak of 5.3 at 6.9 eV.", "The remaining notes are on the crystal's structure and ground state.", "The ground state's band edges weren't searched for again with spin–orbit coupling, so its gap with that may be too wide."]}, "run_times": {"this_property": ["HSE06 single point with band energies (24 atoms, 12 k-points, bands at 10 k-points, spin-polarised): 2.6 min on 16 vCPUs (Intel Xeon).", "r²SCAN+U+rVV10 single point with independent-particle optics (24 atoms, 72 k-points, 301 bands, k·p interpolation between the k-points, spin-polarised): 4.2 min on 16 vCPUs (Intel Xeon).", "r²SCAN+U+rVV10 single point with independent-particle optics (24 atoms, 72 k-points, 1 k-point for the optics, 94 empty bands, spin-polarised): 94 s on 16 vCPUs (Intel Xeon).", "Together these used 2.2 vCPU-hours."]}}